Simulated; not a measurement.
{"formula": "Cd3PCl3", "space_group": "P-3m1", "property": "orbital make-up of the electronic states", "method": {"name": "r²SCAN+rVV10, with Löwdin's projections of the states", "program": "our DFT code", "known_error": "In our tests on 61 crystals, our DFT code and VASP agreed within 0.05 eV on a centre and 1 point on a share nine times in ten, but another choice of orbitals often changes a share by 10 to 60% of itself, and typically moves a centre by 0.1 eV, or by 0.3 for an early metal's d and 0.7 for a metal's p."}, "notes": ["Our DFT code projects the states on free atoms' orbitals, made orthogonal by Löwdin's method, and our own script averages over energy, so counts and shares are approximate.", "A shell's centre is the mean energy of the middle 80% of its filled states, over all its element's atoms, and its marks are the means around their 10% and 90% points. Its count includes its share of the bonds, so a formally empty shell has one too.", "In our tests against measurement (in arXiv:1505.05245 and arXiv:2007.11150), r²SCAN put the d states of Zn and Cd 1.6 to 3.2 eV too high.", "Energies are from the valence-band top, and states are counted down to −17 eV. A shell may have gaps between its marks, so its centre is a mean and needn't be a level. Weight in a distant band can pull a mark far out, and the centre too.", "The shares of the highest filled and the lowest empty state are means over any states that are degenerate with them. Those within 0.3 eV can differ, since a flatter band nearby can outweigh that state.", "The remaining notes are on the crystal's structure and ground state.", "The gap in r²SCAN+rVV10 is typically 20 to 30% too narrow, by our tests."], "caution": "Some of these results are doubtful; see the notes after them.", "structure": {"cell": {"a": 7.633, "c": 7.101}, "sites": [["Cd", "1a", 0, 0, 0], ["Cd", "2d", "1/3", "2/3", 0.0073], ["Cd", "3f", 0.5, 0, 0.5], ["P", "2d", "1/3", "2/3", 0.3519], ["Cl", "6i", 0.1695, 0.8305, 0.8026]], "relaxed_in": "r²SCAN+rVV10", "starting_structure": "a calculated one from the Materials Project"}, "values": {"filled_shells": {"Cd 4d": {"electrons_per_atom": 10.0, "centre_eV": -7.29, "lower_mark_eV": -7.7, "upper_mark_eV": -6.7}, "P 3p": {"electrons_per_atom": 4.5, "centre_eV": -0.8, "lower_mark_eV": -4.4, "upper_mark_eV": 0.0}, "Cl 3p": {"electrons_per_atom": 5.7, "centre_eV": -2.59, "lower_mark_eV": -4.3, "upper_mark_eV": -1.2}}, "shares_within_0.3_eV_of_the_valence_band_top_percent": {"P 3p": 68, "Cl 3p": 19, "Cd 4d": 3, "the rest": 10}, "shares_within_0.3_eV_of_the_conduction_band_bottom_percent": {"Cl 3p": 8, "P 3p": 2, "Cd 4d": 1, "the rest": 89}, "shares_of_the_highest_filled_state_percent": {"P 3p": 85, "Cl 3p": 10, "Cd 4d": 2, "the rest": 4}, "shares_of_the_lowest_empty_state_percent": {"Cl 3p": 6, "Cd 4d": 1, "the rest": 93}}, "ground_state": {"method": "r²SCAN+rVV10", "program": "our DFT code", "energy_above_hull_meV_per_atom": 4, "magnetic_order": "none"}, "notes_on_the_results": {"notes": ["The rest of the states lies in shells that aren't named, such as most elements' outer s, or in no orbital, as between the atoms. At the conduction-band bottom it is so large that the named shells are a poor description. Most metals' empty p shells aren't projected on, so their neighbours' counts and shares take in part of that weight."]}, "run_times": {"this_property": ["Our DFT code, r²SCAN+rVV10 single point with density of states (14 atoms, 4×4×4 k-mesh, 648-point k-mesh for the density of states): 22 s on 16 vCPUs (AMD EPYC)."]}}